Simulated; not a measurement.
{"material": "amorphous SiO₂/largely crystalline HfO₂ with an oxide layer of 75% Lu and 25% Dy", "family": "dipole layers between amorphous silica and largely crystalline hafnia", "design": {"dopant": "Dy", "codopant": "Lu", "share": 75}, "added_cations_1e14_per_cm2": {"Dy": 1.81, "Lu": 5.44}, "method": "Learned potentials made this structure. NEP89 quenched the two films, and PET-MAD relaxed them, and then, with every mass set to 25 u, melted the middle of the stack at 5000 K, held it at 3200 K for 4.5 ps, cooled it to 1400 K in 9 ps and then to 100 K, and relaxed it. r²SCAN in our DFT code at 500 eV (PAW, Γ point, dipole correction) then relaxed it for up to 12 steps, towards 0.12 eV/Å. Atoms tagged 0 stayed where the potentials put them, and those tagged 2 moved as one body. The undoped stacks' and crystalline oxides' values were calculated beforehand in our DFT code, with the same PAW files. A threshold shift is the vacuum step of a blank, which is the same stack with a layer of HfO₂, less this stack's. The learned potential is poor for open 4f shells, so it melted Y in place of Dy, and only the DFT relaxation tells the two apart. There Dy is trivalent, with its 4f electrons held in the core, so their levels are left out of the gap.", "check_against_measurements": "This method missed its check: for six elements, differences between mean shifts were 0.32 V off, where 0.25 was allowed and predicting no change gives 0.44. That supports a large change's direction, and not its size. The other quantities are unchecked. Measured with Dy alone, in other stacks: about −0.25 V from a 1 nm cap, of which an unknown share reached the interface (Van Elshocht et al., Journal of Vacuum Science and Technology B 27, 209, 2009). No measured shift was compared for Lu.", "limits": "There is no silicon channel, gate metal or fixed charge, and the layer was put at the interface by hand. The potentials have no explicit long-range electrostatics. PET-MAD's energies favour large dipoles more than r²SCAN's do, so it probably exaggerates differences between layers. The slab's free faces can set its gap. The melt's height is fixed by an assumed volume for each oxide, which the added thickness mostly repeats.", "note": "This is one small glass. Its step scatters from glass to glass by 0.6 to 1.2 V, depending on the layer, so only the mean of many is a prediction. A state's shares are as our DFT code divides it among the atoms, and another division would give other shares.", "caution": "Some of these results are doubtful; see the notes after them.", "zero_of_the_shifts": "The blank only adds HfO₂ to HfO₂, which should shift nothing, yet its vacuum step lies 0.26 ± 0.05 V from that of the stack with no layer, for an unknown cause. So the zero of these shifts is unsure by about that much, and those from the blank were mostly more negative than the measured ones.", "threshold_shift_of_all_cells_V": {"mean": -0.384, "standard_error": 0.072, "cells": 127, "mean_from_the_stack_with_no_layer": -0.117}, "r2SCAN": {"vacuum_step_hafnia_less_silica_eV": -1.599, "slab_gap_eV": 4.346, "highest_filled_state_shares": {"Si": 0.0, "O": 0.95, "Hf": 0.05, "Lu": 0.0, "Dy": 0.0}, "lowest_empty_state_shares": {"Si": 0.01, "O": 0.49, "Hf": 0.39, "Lu": 0.02, "Dy": 0.09}, "threshold_shift_V": -0.484, "largest_force_left_eV_per_angstrom": 0.526, "dopants": {"Dy": {"effective_coordination_number": 6.2, "oxygen_bond_angstrom": 2.294, "share_of_its_oxygens_on_Si": 0.15, "share_of_its_oxygens_on_Hf": 0.92}, "Lu": {"effective_coordination_number": 5.14, "oxygen_bond_angstrom": 2.196, "share_of_its_oxygens_on_Si": 0.54, "share_of_its_oxygens_on_Hf": 0.54}}, "Si_O_Si_bridges": 40, "oxygens_on_one_Si": 16, "O_O_bonds": 0}, "structure_from_the_learned_potentials": {"cell_angstrom": [10.5, 10.5, 29.0], "elements": "Si Si Si O O Si O Si O O O O O Si O Si O Si O O O Si O O Si O O O O O Si Si Si O Si Si O Si O O O O Si O Si O O O O O Si Si O O O Si Si O O O Si O O Si O O O O O O O O Hf O O O Hf O O O O O O O O O O O Hf Hf O O O O Hf O Hf Hf Hf Hf Hf O O O O Hf O Hf O Hf Hf O O O O Hf O O Hf O Hf Hf Hf O O Hf Hf O Hf Hf O O O O Hf O O O O O O O O O Lu Lu O O Lu O O Dy Lu O O Lu O O O O O Dy O Lu", "tags": "10000010011110101010001000001111110011000001101000111111111011110110100012221221221222211111122111212121121212221121112221122111221221211122122111111111111111111111", "positions_angstrom": [[6.197, 9.263, 11.611], [4.351, 6.326, 8.907], [2.448, 8.462, 8.058], [2.838, 4.144, 6.218], [7.627, 9.33, 5.36], [5.653, 1.527, 7.807], [4.967, 0.976, 9.152], [7.677, 0.293, 6.054], [6.146, 0.677, 6.488], [2.377, 7.64, 15.052], [3.933, 0.488, 14.974], [3.933, 6.353, 10.476], [6.86, 4.969, 11.877], [7.079, 5.138, 6.16], [8.919, 9.028, 13.878], [1.261, 4.443, 6.468], [2.109, 4.556, 10.581], [0.442, 7.311, 6.408], [5.044, 9.344, 10.473], [1.574, 8.473, 6.674], [0.241, 3.421, 5.666], [9.214, 2.897, 5.983], [0.036, 6.92, 14.349], [8.537, 1.519, 5.324], [8.112, 7.9, 5.99], [5.745, 7.101, 8.748], [7.882, 7.853, 7.611], [10.353, 6.924, 7.859], [10.23, 3.562, 10.419], [0.189, 9.572, 17.995], [0.075, 7.534, 9.365], [9.195, 10.12, 10.632], [7.401, 6.449, 11.636], [0.161, 6.136, 10.151], [7.291, 6.694, 8.6], [4.309, 4.074, 6.896], [7.691, 9.859, 11.25], [5.304, 0.621, 14.067], [3.362, 9.729, 8.406], [4.557, 2.524, 7.209], [8.149, 4.062, 5.599], [8.451, 0.153, 7.472], [8.473, 1.536, 8.341], [9.588, 8.713, 9.928], [3.997, 10.348, 9.753], [7.405, 5.312, 7.752], [1.481, 8.338, 9.351], [3.285, 7.091, 7.972], [7.002, 2.208, 8.41], [9.685, 7.836, 5.556], [9.005, 7.427, 14.056], [1.625, 6.568, 14.042], [7.908, 6.594, 10.076], [8.24, 2.786, 18.931], [0.015, 0.176, 11.52], [1.706, 0.319, 11.92], [3.019, 5.512, 11.542], [9.006, 1.001, 9.77], [2.104, 6.539, 12.488], [4.376, 4.826, 8.331], [8.741, 3.618, 15.322], [4.714, 4.762, 15.735], [3.881, 4.615, 12.558], [0.707, 4.628, 9.731], [0.984, 4.418, 8.087], [1.682, 1.797, 12.622], [0.27, 3.006, 17.954], [9.368, 2.627, 7.581], [8.573, 9.868, 16.541], [7.318, 6.586, 5.426], [1.026, 5.926, 5.83], [5.529, 4.662, 5.971], [1.615, 9.727, 19.318], [4.048, 6.278, 21.854], [6.536, 1.032, 23.613], [4.048, 9.778, 21.855], [1.402, 2.674, 19.589], [6.578, 6.279, 21.656], [1.331, 6.274, 21.677], [2.408, 5.817, 17.441], [6.535, 4.53, 23.61], [3.736, 1.024, 23.674], [5.148, 2.744, 17.946], [8.975, 8.026, 23.676], [1.29, 4.525, 23.633], [6.535, 8.035, 23.606], [9.305, 2.771, 21.862], [7.914, 7.128, 15.3], [6.424, 9.696, 19.466], [6.765, 9.045, 16.244], [0.27, 0.514, 15.091], [8.645, 2.115, 15.95], [10.486, 6.313, 18.006], [6.577, 9.785, 21.652], [2.587, 6.276, 23.256], [5.606, 0.995, 19.989], [1.468, 6.218, 19.432], [6.355, 5.836, 16.107], [10.423, 1.023, 22.156], [3.984, 4.411, 17.762], [7.828, 9.776, 23.241], [2.654, 4.329, 19.395], [1.332, 9.776, 21.676], [1.873, 5.016, 14.57], [7.16, 5.007, 17.801], [2.587, 2.774, 23.256], [2.822, 3.115, 16.561], [10.42, 4.523, 22.159], [9.426, 4.602, 16.407], [7.828, 6.276, 23.243], [2.587, 9.776, 23.257], [9.304, 9.774, 21.86], [2.568, 7.901, 19.178], [0.12, 8.012, 20.042], [6.58, 2.774, 21.654], [6.375, 2.794, 19.509], [7.239, 4.238, 14.994], [2.609, 1.09, 19.097], [7.828, 2.773, 23.242], [3.735, 8.025, 23.673], [5.166, 4.528, 22.137], [6.435, 6.345, 19.402], [9.141, 4.667, 18.473], [1.332, 2.77, 21.674], [4.051, 2.777, 21.858], [9.28, 8.152, 18.516], [8.893, 0.379, 14.628], [2.71, 9.675, 17.176], [5.165, 8.029, 22.135], [5.168, 1.028, 22.136], [5.463, 8.033, 20.034], [1.291, 8.027, 23.634], [8.974, 4.523, 23.674], [0.176, 1.021, 19.966], [10.421, 8.026, 22.158], [5.498, 4.558, 19.976], [8.438, 6.356, 19.473], [5.494, 10.136, 12.8], [1.292, 1.027, 23.633], [8.978, 1.022, 23.675], [0.074, 4.538, 20.038], [9.305, 6.275, 21.864], [3.734, 4.527, 23.671], [7.189, 7.961, 18.025], [3.467, 7.662, 16.994], [10.244, 2.523, 12.202], [8.631, 6.685, 12.673], [2.761, 0.358, 10.665], [1.988, 9.834, 14.929], [2.056, 9.623, 12.893], [6.368, 7.689, 11.956], [3.899, 1.009, 17.25], [3.584, 3.578, 14.275], [5.647, 10.086, 17.608], [9.484, 3.703, 13.89], [1.094, 4.49, 16.445], [5.365, 7.657, 15.807], [5.324, 2.209, 13.661], [6.582, 0.185, 15.004], [8.353, 9.905, 19.257], [8.402, 1.569, 13.008], [9.444, 1.017, 17.909], [4.983, 6.211, 17.889], [7.07, 3.309, 13.044]]}, "structure_after_r2SCAN": {"cell_angstrom": [10.5, 10.5, 29.0], "elements": "Si Si Si O O Si O Si O O O O O Si O Si O Si O O O Si O O Si O O O O O Si Si Si O Si Si O Si O O O O Si O Si O O O O O Si Si O O O Si Si O O O Si O O Si O O O O O O O O Hf O O O Hf O O O O O O O O O O O Hf Hf O O O O Hf O Hf Hf Hf Hf Hf O O O O Hf O Hf O Hf Hf O O O O Hf O O Hf O Hf Hf Hf O O Hf Hf O Hf Hf O O O O Hf O O O O O O O O O Lu Lu O O Lu O O Dy Lu O O Lu O O O O O Dy O Lu", "tags": "10000010011110101010001000001111110011000001101000111111111011110110100012221221221222211111122111212121121212221121112221122111221221211122122111111111111111111111", "positions_angstrom": [[6.249, 9.068, 11.484], [4.351, 6.326, 8.907], [2.448, 8.462, 8.058], [2.838, 4.144, 6.218], [7.627, 9.33, 5.36], [5.653, 1.527, 7.807], [4.982, 0.975, 9.169], [7.677, 0.293, 6.054], [6.146, 0.677, 6.488], [2.564, 7.368, 14.918], [3.907, 0.024, 14.862], [4.033, 6.282, 10.477], [6.923, 4.824, 11.693], [7.079, 5.138, 6.16], [8.887, 8.77, 13.753], [1.261, 4.443, 6.468], [2.188, 4.445, 10.478], [0.442, 7.311, 6.408], [5.172, 9.225, 10.287], [1.574, 8.473, 6.674], [0.241, 3.421, 5.666], [9.214, 2.897, 5.983], [0.228, 6.792, 14.173], [8.537, 1.519, 5.324], [8.112, 7.9, 5.99], [5.745, 7.101, 8.748], [7.882, 7.853, 7.611], [10.353, 6.924, 7.859], [10.266, 3.555, 10.408], [0.334, 8.984, 17.575], [0.104, 7.504, 9.365], [9.214, 10.088, 10.61], [7.525, 6.28, 11.523], [0.254, 6.122, 10.162], [7.291, 6.694, 8.6], [4.309, 4.074, 6.896], [7.707, 9.808, 11.231], [5.238, 0.224, 13.939], [3.362, 9.729, 8.406], [4.557, 2.524, 7.209], [8.149, 4.062, 5.599], [8.451, 0.153, 7.472], [8.473, 1.536, 8.341], [9.611, 8.685, 9.926], [4.073, 10.28, 9.735], [7.405, 5.312, 7.752], [1.49, 8.339, 9.35], [3.285, 7.091, 7.972], [7.002, 2.208, 8.41], [9.685, 7.836, 5.556], [9.161, 7.176, 13.887], [1.81, 6.354, 13.89], [8.031, 6.532, 9.997], [8.433, 2.23, 18.686], [0.054, 0.154, 11.503], [1.767, 0.186, 11.945], [3.165, 5.316, 11.445], [9.014, 0.98, 9.768], [2.29, 6.38, 12.356], [4.376, 4.826, 8.331], [8.914, 3.224, 15.065], [4.948, 4.217, 15.339], [4.023, 4.284, 12.344], [0.752, 4.611, 9.713], [0.984, 4.418, 8.087], [1.814, 1.681, 12.631], [0.403, 2.558, 17.603], [9.368, 2.627, 7.581], [8.51, 9.647, 16.313], [7.318, 6.586, 5.426], [1.026, 5.926, 5.83], [5.529, 4.662, 5.971], [1.774, 9.215, 18.949], [4.304, 5.73, 21.508], [6.792, 0.483, 23.267], [4.304, 9.229, 21.51], [1.603, 2.182, 19.239], [6.834, 5.73, 21.31], [1.587, 5.726, 21.331], [2.604, 5.383, 17.081], [6.791, 3.981, 23.264], [3.992, 0.476, 23.328], [5.278, 2.28, 17.611], [9.231, 7.477, 23.33], [1.546, 3.976, 23.287], [6.792, 7.486, 23.26], [9.561, 2.223, 21.516], [8.152, 6.737, 15.123], [6.665, 9.129, 19.123], [6.934, 8.528, 15.896], [0.186, 0.204, 15.109], [8.603, 1.804, 15.782], [10.706, 5.754, 17.69], [6.833, 9.237, 21.306], [2.843, 5.727, 22.911], [5.825, 0.446, 19.585], [1.712, 5.687, 19.083], [6.531, 5.332, 15.818], [10.679, 0.474, 21.811], [4.095, 3.908, 17.28], [8.084, 9.228, 22.895], [2.857, 3.81, 19.019], [1.588, 9.228, 21.33], [2.041, 4.794, 14.319], [7.276, 4.4, 17.542], [2.843, 2.225, 22.91], [2.875, 2.714, 16.142], [10.676, 3.974, 21.813], [9.42, 4.281, 16.194], [8.084, 5.727, 22.898], [2.843, 9.227, 22.911], [9.561, 9.225, 21.514], [2.784, 7.394, 18.902], [0.342, 7.485, 19.695], [6.836, 2.226, 21.308], [6.543, 2.288, 19.149], [7.531, 3.922, 14.522], [2.818, 0.62, 18.813], [8.084, 2.224, 22.897], [3.991, 7.477, 23.327], [5.422, 3.979, 21.791], [6.622, 5.783, 19.075], [9.299, 4.092, 18.211], [1.588, 2.221, 21.328], [4.307, 2.228, 21.512], [9.49, 7.571, 18.204], [8.844, 0.168, 14.479], [2.825, 9.223, 17.042], [5.422, 7.481, 21.789], [5.424, 0.479, 21.791], [5.692, 7.484, 19.699], [1.547, 7.478, 23.288], [9.23, 3.974, 23.328], [0.395, 0.472, 19.585], [10.677, 7.477, 21.813], [5.718, 4.029, 19.7], [8.623, 5.791, 19.165], [5.41, 9.776, 12.664], [1.548, 0.478, 23.288], [9.234, 0.473, 23.329], [0.304, 4.002, 19.719], [9.561, 5.726, 21.518], [3.99, 3.978, 23.326], [7.412, 7.411, 17.651], [3.742, 7.243, 16.772], [10.325, 2.43, 12.133], [8.803, 6.422, 12.513], [2.886, 0.2, 10.754], [1.907, 9.474, 14.969], [1.945, 9.453, 12.904], [6.507, 7.519, 11.863], [4.192, 0.443, 17.085], [3.443, 3.09, 13.953], [5.673, 9.329, 17.32], [10.224, 3.274, 14.123], [1.094, 4.124, 16.074], [5.556, 7.109, 15.449], [5.182, 1.786, 13.48], [6.559, -0.17, 14.818], [8.591, 9.285, 18.967], [8.407, 1.66, 12.958], [9.646, 0.527, 17.589], [5.176, 5.683, 17.555], [6.741, 3.057, 12.728]]}, "notes_on_the_results": {"known_limit": "Where our DFT code holds a lanthanide's 4f shell in the core, it uses pslibrary's PAW files with an added f projector. That projector was set by agreement with VASP, so a repeat in VASP isn't wholly independent. "}, "run_times": ["melt and quench of 2 cells with the learned potential PET-MAD, 64 runs (164 atoms): 2,667 to 5,602 s each on 4 vCPUs (AMD EPYC, Intel Xeon).", "r²SCAN relaxation in our DFT code, 127 runs (164 atoms): 112 to 2,844 s each on 16 vCPUs (AMD EPYC, Intel Xeon).", "HSE06 single point in our DFT code, 4 runs (164 atoms): 563 to 2,771 s each on 16 vCPUs (AMD EPYC, Intel Xeon)."]}